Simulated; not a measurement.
{"formula": "La6CoRh2Ir", "space_group": "R3", "property": "optical response and colour of a metal", "method": {"name": "r²SCAN", "program": "dft", "known_error": "In our tests on 21 metals, its reflectance near 633 nm missed the measured one by 4 percentage points in the median, but by 19 to 28 in copper, TiN and AuAl₂, and in an earlier test by 38 in VN."}, "notes": ["The spectrum is that of independent particles, without local fields or spin–orbit coupling. The free electrons' damping isn't calculated, but taken as 0.1 eV. The transitions between bands are smeared by 0.1 eV, and their lifetimes, which would smooth peaks and dips, are left out.", "A reflectance is a flat surface's at normal incidence, and the colour is that of its mirror reflection in daylight. They and ε are means over polarisations. The film is free-standing and has that mean ε, and the sunlight is AM1.5G. The sphere is far smaller than the wavelength, and a value for a range is a mean over photon energy. The dip is the lowest clear local minimum from 390 to 750 nm, and its place is only rough.", "r²SCAN misplaces the f levels of La, so the transitions from or to them are unreliable.", "The lowest plasmon is taken as the first energy at which ε₁ rises through zero with an ε₂ under 2, or under 5 if that zero is sharp. The strongest peak of energy loss can lie far higher. Over 8 eV ε₁ often grazes zero, so the plasmon can be many eV wide, and another zero could have counted. Its energy hasn't been tested against measurement.", "The remaining notes are on the crystal's structure and ground state.", "r²SCAN puts the magnetic metals Cr, Fe and Co too low in energy beside many of their compounds, so one that has been made can seem unstable, most of all where that element is among its competing phases."], "structure": {"cell": {"a": 7.153, "c": 19.581}, "sites": [["La", "9b", -0.0006, 0.3235, 0], ["La", "9b", 0.0015, 0.6632, 0.832], ["Co", "3a", 0, 0, 0.0893], ["Rh", "3a", 0, 0, 0.2475], ["Rh", "3a", 0, 0, 0.7453], ["Ir", "3a", 0, 0, 0.585]], "relaxed_in": "r²SCAN", "starting_structure": "a calculated one from the Alexandria database"}, "values": {"unscreened_plasma_energy_of_free_electrons_eV": 2.44, "least_unscreened_plasma_energy_over_polarisations_eV": 2.32, "polarisation_of_plasmon_and_onset": "along c", "lowest_plasmon_eV": 9.8, "interband_onset_eV": null, "reflectance_percent": {"450 nm": 50, "550 nm": 50, "633 nm": 51, "650 nm": 52}, "permittivity_at_633_nm": {"ε1": 1.4, "ε2": 19}, "dip_in_reflectance": {"wavelength_nm": 420, "reflectance_percent": 49}, "interband_ε2": {"0.5 eV": 48, "0.75 eV": 35, "1 eV": 32, "1.25 eV": 28, "1.5 eV": 27, "2 eV": 18, "3 eV": 15, "5 eV": 6.7}, "colour_CIELAB": {"L*": 76, "a*": -1, "b*": 1, "C*": 1}, "sunlight_absorbed_by_an_opaque_piece_percent": 45, "daylight_through_a_10_nm_film_percent": 24, "width_of_hyperbolic_range_eV": 0.0, "absorption_of_a_small_sphere_in_water_um2_per_um3": {"400 to 700 nm": 14, "700 to 1350 nm": 5.1}, "mean_interband_ε2_from_800_to_2500_nm": 33}, "ground_state": {"method": "r²SCAN", "program": "dft", "energy_above_hull_meV_per_atom": 80, "magnetic_order": "none"}, "notes_on_the_results": {"notes": ["The free electrons' plasma energy is 2.44 eV (2.3 across c and 2.7 along c). The plasmon is given for light polarised along c, where the crystal conducts best. That polarisation's ε₁ first rises through zero at 0.62 eV, but with an ε₂ of 32 that is too damped to count as a plasmon. The lowest zero that is sharp, or has little loss, is the plasmon at 9.80 eV.", "For light polarised along c, the ε₂ of the transitions between bands is already over 1 at 0.3 eV, the lowest energy that is looked at, so no onset is given. A clear window, in which it stays under 1 just above the plasmon, is looked for only where the plasmon lies under 5 eV.", "At 633 nm, by axis, ε is 2.5 + 17i across c and −0.66 + 23i along c. Depending on the polarisation, it reflects 48% across c and 56% along c, a contrast of 8 points.", "The absorption of a small sphere of it in water has no strong, clear peak between 0.5 and 5 eV, but rises to 81 μm² per μm³ by 5 eV. The sphere's plasmon needs ε₁ near −3.5 and a small ε₂.", "From 2.21 eV to 3.31 eV, ε₁ is negative for one polarisation and positive for another, and that is the widest of several such stretches. But to count as hyperbolic it has to be larger in size than ε₂ in both, and no such range is 0.05 eV wide. Within that stretch it comes nearest at 2.40 eV, where ε is 2.8 + 17i across c and −3.5 + 21i along c."]}, "run_times": {"this_property": ["r²SCAN single point with independent-particle optics (10 atoms, 6×6×6 k-mesh, 239 bands, k·p interpolation between the k-points): 4.7 min on 4 vCPUs (AMD EPYC)."]}}